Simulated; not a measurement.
{"formula": "BiMnRhO6", "space_group": "P4_2nm", "property": "orbital make-up of the electronic states", "method": {"name": "r²SCAN+U (U = 1.7 eV on Mn), with Löwdin's projections of the states", "program": "our DFT code", "known_error": "In our tests on eleven compounds of Cr to Ni, VASP's U, which acts on other orbitals than our DFT code's, gave the d states 1 to 9 points more of the valence edge, in one made the lowest empty state another band's, and moved the d states' centre up by up to 0.4 eV and the anion's p down by up to 0.6 in the five where those were compared, while another choice of orbitals often changes a share by 10 to 60% of itself."}, "notes": ["Our DFT code projects the states on free atoms' orbitals, made orthogonal by Löwdin's method, and our own script averages over energy, so counts and shares are approximate.", "A shell's centre is the mean energy of the middle 80% of its filled states, over all its element's atoms, and its marks are the means around their 10% and 90% points. Its count includes its share of the bonds, so a formally empty shell has one too.", "What a shell has below the lowest energy that is counted, as in the 2s bands of N, O and F, is left out, so its count can be short.", "Energies are from the Fermi level, and states are counted down to −12 eV, or −17 for Bi 6s. A shell may have gaps between its marks, so its centre is a mean and needn't be a level. Weight in a distant band can pull a mark far out, and the centre too.", "The U lowers the filled states of the shell that it acts on and raises the empty ones, so these figures depend on its size.", "Densities of states are of both spins, and are converged to about 5%, except beside narrow peaks and in dips. Those at the Fermi level are averaged over about 0.1 eV, so beside a steep edge they take in its tail.", "The rest of the states lies in shells that aren't named, such as most elements' outer s, or in no orbital, as between the atoms. Most metals' empty p shells aren't projected on, so their neighbours' counts and shares take in part of that weight.", "These states are calculated without spin–orbit coupling, which would split Bi 6p.", "The remaining notes are on the crystal's structure and ground state.", "r²SCAN+U can choose the wrong magnetic order, or give one to a crystal that really has none."], "caution": "The crystal's structure or ground state is in some doubt; see the notes after the results.", "values": {"filled_shells": {"Bi 6s": {"electrons_per_atom": 1.1, "centre_eV": -9.76, "lower_mark_eV": -10.6, "upper_mark_eV": -3.0}, "Bi 6p": {"electrons_per_atom": 1.1, "centre_eV": -5.58, "lower_mark_eV": -7.3, "upper_mark_eV": -2.5}, "Mn 3d": {"electrons_per_atom": 4.8, "centre_eV": -4.74, "lower_mark_eV": -6.7, "upper_mark_eV": -1.8}, "Rh 4d": {"electrons_per_atom": 7.0, "centre_eV": -3.06, "lower_mark_eV": -6.5, "upper_mark_eV": -0.4}, "O 2p": {"electrons_per_atom": 4.9, "centre_eV": -3.97, "lower_mark_eV": -6.7, "upper_mark_eV": -1.5}}, "states_at_the_fermi_level_per_eV_per_atom": 0.47, "mean_states_per_eV_per_atom_in_ranges_from_the_fermi_level": {"−1.5 to 0 eV": 0.41, "−0.3 to 0 eV": 0.41, "0 to 0.3 eV": 0.24, "0 to 1.5 eV": 0.23}, "shares_at_the_fermi_level_percent": {"Rh 4d": 48, "O 2p": 40, "Mn 3d": 8, "Bi 6p": 1, "Bi 6s": 1, "the rest": 3}, "states_at_the_fermi_level_per_eV_per_atom_of_its_element": {"Bi 6s": 0.028, "Bi 6p": 0.036, "Mn 3d": 0.33, "Rh 4d": 2.02, "O 2p": 0.28}}, "structure": {"cell": {"a": 4.656, "c": 9.428}, "sites": [["Bi", "2a", 0, 0, 0], ["Mn", "2a", 0, 0, 0.3328], ["Rh", "2a", 0, 0, 0.6678], ["O", "4c", 0.179, 0.179, 0.4942], ["O", "4c", 0.2019, 0.2019, 0.825], ["O", "4c", 0.198, 0.198, 0.1776]], "relaxed_in": "r²SCAN+U (U = 1.7 eV on Mn)", "starting_structure": "a calculated one from the Alexandria database"}, "ground_state": {"method": "r²SCAN+U", "program": "our DFT code", "energy_above_hull_meV_per_atom": 114, "magnetic_order": "ferromagnetic"}, "notes_on_the_results": {"notes": ["Within 1.5 eV of the Fermi level the density of states, per eV and atom and averaged over about 0.1 eV, is highest (0.63) at +0.95 eV. It stays above half of that from +0.78 to +1.13 eV. Within 1.5 eV of the Fermi level it is lowest (0.027) at +1.35 eV.", "The remaining notes are on the crystal's structure and ground state.", "The electrons with a U may settle in several states, and this is the lowest that a search found in this cell.", "The crystal comes out as a metal with its U, which suits insulators: a U favours moments, and an order of charges or orbitals that would open a gap can be missed."]}, "run_times": {"this_property": ["Our DFT code, r²SCAN+U single point with density of states (18 atoms, 256 k-points, 1,372-point k-mesh for the density of states, spin-polarised): 2.5 min on 16 vCPUs (Intel Xeon)."]}}